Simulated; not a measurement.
{"formula": "YAgMgF6", "space_group": "P4_2nm", "property": "point defect", "of": {"defect": "Y on Ag's site"}, "method": {"name": "r²SCAN supercell at one k-point, searched from several starting structures in PBEsol, corrected for its size, and set against HSE06's band edges", "program": "VASP 6.6.1, with our DFT code for the band edges and the permittivity, and pydefect 0.10.1 for the correction"}, "notes": ["Charges from +2 to 0 were calculated, in a supercell of 72 atoms whose images lie 10.2 Å apart. There, at one mean-value k-point, away from Γ, VASP relaxed ten defect structures with PBEsol, and then, with r²SCAN, the best at each charge that the defect held. A relaxation stops, often at its first step in the second functional, once it is predicted to gain under 4 meV more in the first or 8 meV in the second, and that gain is counted. One that runs out of steps may have up to 50 meV left. The size correction (after Kumagai and Oba) uses a static permittivity of 6.0 to 7.1 by axis.", "Only the nearest neighbours are listed, so longer bonds may be left out.", "The remaining notes are on the crystal's structure and ground state.", "r²SCAN puts Cu's and Ag's filled d levels too high, so such a compound's gap is typically 1 to 2 eV too narrow, and can close."], "caution": "Some of these results are doubtful; see the notes after them.", "values": {"stable_charges": null, "transition_levels": null, "formation_energy_with_fermi_level_at_valence_band_top_eV": null, "formation_energy_with_fermi_level_in_mid_gap_eV": null}, "structure": {"cell": {"a": 5.111, "c": 10.054}, "sites": [["Ag", "2a", 0, 0, 0], ["Y", "2a", 0, 0, 0.3283], ["Mg", "2a", 0, 0, 0.6669], ["F", "4c", 0.1736, 0.1736, 0.5092], ["F", "4c", 0.2011, 0.2011, 0.8031], ["F", "4c", 0.2267, 0.2267, 0.1856]], "relaxed_in": "r²SCAN", "starting_structure": "a calculated one from the Alexandria database"}, "ground_state": {"method": "r²SCAN", "program": "our DFT code", "energy_above_hull_meV_per_atom": 92, "magnetic_order": "none"}, "notes_on_the_results": {"notes": ["The band edges are HSE06's, by our DFT code, 4.9 eV apart. Aligned by the mean electrostatic potential, HSE06's valence-band top lies 1.09 eV below r²SCAN's, and its conduction-band bottom 0.52 eV above r²SCAN's, whose gap is 3.31 eV with the supercell's settings. Unless it is said below, a deep level stays put while those edges move, so its depth changes by that edge's shift.", "The defect's levels aren't settled, since at a charge of 0 the whole cell rearranged. Started from the same rearrangement, the perfect supercell gains nothing that matters in PBEsol, so the rearrangement is the defect's own, and reaches too far for this cell.", "The study goes on without counting those runs of the defect, so none of the numbers below is settled. That leaves no calculated state at a charge of 0, though one there may be stable. It may lie far lower, so any formation energy below may be far too high, and any charge beyond those that were calculated is a guess. As the Fermi level rises through the gap, the defect's charge goes from +2 to +1, then 0. (+2/+1) lies 3.16 eV above the valence-band top and 1.77 eV below the conduction-band bottom: its electron traps itself on a single Ag (one with 6 F neighbours). That comes from the closed shell's own orbital, counted from the band edge, which avoids the self-interaction that spreads such a carrier. This level moves with that edge, so HSE06's shift is no part of its depth. (+1/0) isn't settled: at a charge of 0, a state that holds its electron may be missing. It isn't known whether the defect can turn negative.", "At a charge of +2, it has 6 F at 2.20 Å, where Ag had 6 F at 2.36 to 2.48 Å. At a charge of +1 the defect has the trapped electron. 57% of its orbital is on one Ag, with 16% on one Y nearby. The Ag's 6 bonds to F, of 2.35 to 2.58 Å, lengthen by between 0.07 and 0.52 Å. The Ag moves 0.45 Å relative to those neighbours.", "Formation energy, not settled: 4.20 eV with the Fermi level in mid-gap (−0.73 eV at the valence-band top and 7.17 eV or less at the conduction-band bottom), under the conditions of growth that favour the defect most, with chemical potentials, counted from the elements at 0 K, of −11.34 eV for Y and −0.17 eV for Ag, in equilibrium with solid YAgF₄ (structure by analogy), solid Ag₂F from the Materials Project and solid YF₃ from the Materials Project. Under the conditions that favour it least, it costs 1.17 eV more. Where the energy is below zero, the defect would form until it had moved the Fermi level. These energies put the crystal 92 meV per atom above its competing phases of other formulas, so it is taken as level with them, which narrows the chemical potentials' range or fixes them.", "At a charge of +1 the defect can capture a hole from the valence-band top, which frees 3.16 eV. Its luminescence isn't settled, since its levels aren't, so these numbers are only for information. The atoms then move, by 9.1 amu^½ Å in mass-weighted distance, and give 1.86 eV to phonons, so the emission peaks at 1.30 eV. Of that relaxation, 0.56 eV is the correction for the cell's size, mostly for the ions' polarisation beyond it. The motion and its forces are only those within the cell. By the forces that set off that motion, the phonons' mean energy is 35 meV, and so the Huang–Rhys factor is 53. That makes the band 0.60 eV wide at half its height in the cold, and 0.78 eV at 300 K. The two states' parabolas cross 0.23 eV up, which is the classical barrier to capture without light. Any error in HSE06's gap passes into these energies.", "At a charge of 0 at least one starting structure didn't settle, or rearranged the whole cell, and is left out.", "These further numbers aren't settled. A state at a charge of 0 isn't counted, since the whole cell rearranged. If it is counted, then by r²SCAN's own states, at +2 and 0, without the trapped one, (+2/0) lies 1.47 eV below the conduction-band bottom."], "on_the_method": {"known_error": "This sort of defect wasn't checked systematically, but donors' levels deeper than 0.1 eV were 0.4 eV from measured ones on average, and anion vacancies' 0.6 eV; formation energies were 0.5 eV off for Schottky and Frenkel pairs, nearly all in halides, and a like calculation of neutral oxygen vacancies was 0.8 eV off."}}, "run_times": {"this_property": ["Our DFT code, r²SCAN single point (18 atoms, 75 k-points): 9 s on 4 vCPUs (Intel Xeon).", "Our DFT code, HSE06 single point with band energies (18 atoms, 18 k-points, bands at 1 k-point): 32 s on 16 vCPUs (AMD EPYC).", "Our DFT code, r²SCAN single point with band energies (18 atoms, 64 k-points, bands at 4 k-points): 12 s on 4 vCPUs (Intel Xeon).", "Our DFT code, r²SCAN DFPT Γ-point phonons, permittivity and Born charges with their ground state (18 atoms, 75 k-points, further k-points of its own for the field's response): 54 s on 16 vCPUs (AMD EPYC).", "pydefect, finite-size charge corrections, 12 runs: 2 to 4 s each on 4 vCPUs (AMD EPYC), summing to 34 s.", "Its runs, timed or not, include those on the perfect crystal, and any on an element, but not those behind its hull of competing phases."]}}